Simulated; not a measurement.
{"formula": "Ga3AlN4", "space_group": "Cm", "property": "self-trapping of a carrier as a small polaron", "of": {"carrier": "hole"}, "method": {"name": "r²SCAN supercell at one k-point, searched from several distortions in PBEsol, with the carrier's self-interaction avoided by taking its energy from an orbital of the distorted, neutral cell and its forces from a run with a twentieth of it", "program": "VASP 6.6.1, with our DFT code for the permittivities", "known_error": "In 34 cases in oxides and halides, of which only three were free holes, it agreed with measurement on whether a carrier traps itself."}, "notes": ["Only a few of the crystal's bonds and sites were distorted, so a trap elsewhere isn't ruled out.", "The remaining notes are on the crystal's structure and ground state.", "The gap in r²SCAN is typically 20 to 30% too narrow, by our tests."], "caution": "Some of these results are doubtful; see the notes after them.", "structure": {"cell": {"a": 11.647, "b": 3.164, "c": 5.477, "beta": 118.05}, "sites": [["Ga", "2a", 0, 0, 0], ["Ga", "2a", 0.2487, 0, 0.5817], ["Ga", "2a", 0.498, 0, 0.4964], ["Al", "2a", 0.7482, 0, 0.0808], ["N", "2a", 0.1908, 0, 0.1837], ["N", "2a", 0.4379, 0, 0.7712], ["N", "2a", 0.6879, 0, 0.6937], ["N", "2a", 0.9332, 0, 0.2651]], "relaxed_in": "r²SCAN", "starting_structure": "an ordered model of a disordered alloy, made by putting other elements into a structure from the Materials Project or the Crystallography Open Database and relaxing it with the learned potential PET-OMat"}, "values": {"trapping_energy_eV": 0.0}, "ground_state": {"method": "r²SCAN", "program": "our DFT code", "energy_above_hull_meV_per_atom": 4, "magnetic_order": "none"}, "notes_on_the_results": {"notes": ["The supercell has 72 atoms, and its images lie 9.5 Å apart. In that cell, at one mean-value k-point, away from Γ, VASP relaxed four starting distortions with PBEsol, in which none bound the hole, and then the likeliest of them with r²SCAN. In r²SCAN, at that k-point, the undistorted cell's highest filled orbital is 79% on N and 21% on Ga, counting only what lies within spheres about the atoms.", "No self-trapped hole was found. From the likeliest starting structure it spread too far to count as localised in both functionals, even when the forces that it exerts on the atoms were artificially increased. So the trapping energy is given as 0. A large polaron, wider than the cell, isn't ruled out.", "A starting distortion around a single atom was calculated for N and Ga, and for no other element. A lower state may have been missed, since the starting structures covered two of the four sites of N and two of the three sites of Ga.", "Another form of this crystal is 1 meV per atom lower, so this one may be unstable to a distortion that this supercell can't hold."]}, "run_times": {"this_property": ["Our DFT code, r²SCAN single point (8 atoms, 120 k-points): 7 s on 4 vCPUs (AMD EPYC).", "Our DFT code, r²SCAN DFPT Γ-point phonons, permittivity and Born charges with their ground state (8 atoms, 200 k-points, further k-points of its own for the field's response): 19 s on 16 vCPUs (AMD EPYC).", "pydefect, finite-size charge corrections, 2 runs: 2 to 4 s each on 4 vCPUs (Intel Xeon)."]}}